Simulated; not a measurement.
{"formula": "Ca4Pd2Ga3", "space_group": "C2/m", "property": "orbital make-up of the electronic states", "method": {"name": "r²SCAN, with Löwdin's projections of the states", "program": "our DFT code", "known_error": "In our tests on 61 crystals, our DFT code and VASP agreed within 0.05 eV on a centre and 1 point on a share nine times in ten, but another choice of orbitals often changes a share by 10 to 60% of itself, and typically moves a centre by 0.1 eV, or by 0.3 for an early metal's d and 0.7 for a metal's p."}, "notes": ["Our DFT code projects the states on free atoms' orbitals, made orthogonal by Löwdin's method, and our own script averages over energy, so counts and shares are approximate.", "A shell's centre is the mean energy of the middle 80% of its filled states, over all its element's atoms, and its marks are the means around their 10% and 90% points. Its count includes its share of the bonds, so a formally empty shell has one too.", "Energies are from the Fermi level, and states are counted down to −12 eV, or −17 for Ga 4s and Ga 4p. A shell may have gaps between its marks, so its centre is a mean and needn't be a level. Weight in a distant band can pull a mark far out, and the centre too.", "Densities of states are of both spins, and are converged to about 5%, except beside narrow peaks and in dips. Those at the Fermi level are averaged over about 0.1 eV, so beside a steep edge they take in its tail.", "The rest of the states lies in shells that aren't named, such as most elements' outer s, or in no orbital, as between the atoms. Most metals' empty p shells aren't projected on, so their neighbours' counts and shares take in part of that weight.", "The empty d shell of Ca is projected on for the shares, and not for the counts.", "The d shell of Ca is wide enough to take in part of the neighbours' states, so its weight at the Fermi level can be too high."], "structure": {"cell": {"a": 15.762, "b": 4.018, "c": 7.19, "beta": 109.18}, "sites": [["Ca", "4i", 0.2303, 0, 0.1871], ["Ca", "4i", 0.4235, 0, 0.6227], ["Pd", "4i", 0.4071, 0, 0.0536], ["Ga", "2a", 0, 0, 0], ["Ga", "4i", 0.0997, 0, 0.7237]], "relaxed_in": "r²SCAN", "starting_structure": "a calculated one from the Alexandria database"}, "values": {"filled_shells": {"Pd 4d": {"electrons_per_atom": 9.4, "centre_eV": -3.55, "lower_mark_eV": -4.6, "upper_mark_eV": -2.5}, "Ga 4s": {"electrons_per_atom": 1.5, "centre_eV": -6.16, "lower_mark_eV": -8.3, "upper_mark_eV": -1.8}, "Ga 4p": {"electrons_per_atom": 2.7, "centre_eV": -2.23, "lower_mark_eV": -5.3, "upper_mark_eV": -0.4}}, "states_at_the_fermi_level_per_eV_per_atom": 0.44, "mean_states_per_eV_per_atom_in_ranges_from_the_fermi_level": {"−1.5 to 0 eV": 0.47, "−0.3 to 0 eV": 0.43, "0 to 0.3 eV": 0.49, "0 to 1.5 eV": 0.63}, "shares_at_the_fermi_level_percent": {"Ga 4p": 39, "Ca 3d": 34, "Pd 4d": 8, "Ga 4s": 3, "the rest": 15}, "states_at_the_fermi_level_per_eV_per_atom_of_its_element": {"Ca 3d": 0.34, "Pd 4d": 0.17, "Ga 4s": 0.039, "Ga 4p": 0.52}}, "ground_state": {"method": "r²SCAN", "program": "our DFT code", "energy_above_hull_meV_per_atom": 106, "magnetic_order": "none"}, "notes_on_the_results": {"notes": ["Within 1.5 eV of the Fermi level the density of states, per eV and atom and averaged over about 0.1 eV, is highest (0.79) at +0.65 eV. Within 1.5 eV of the Fermi level it is lowest (0.40) at −0.10 eV."]}, "run_times": {"this_property": ["Our DFT code, r²SCAN single point with density of states, 2 runs (9 atoms, 486 k-points, 2,890-point k-mesh for the density of states): 65 to 66 s each on 16 vCPUs (Intel Xeon).", "Of these, the runs added for the analysis of the shells (methods run: r²SCAN) used 17 vCPU-minutes.", "Of these, the runs added for the analysis of the Fermi level (methods run: r²SCAN) used 18 vCPU-minutes.", "A calculation may also rest on runs that weren't added for it."]}}